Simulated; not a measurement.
{"formula": "Mg2Si2As3P", "space_group": "C2", "property": "point defect", "of": {"defect": "As on P's site"}, "method": {"name": "r²SCAN supercell at one k-point, searched from several starting structures in PBEsol, corrected for its size, and set against HSE06's band edges", "program": "VASP 6.6.1, with our DFT code for the band edges and the permittivity, and pydefect 0.10.1 for the correction"}, "notes": ["Charges from +2 to −2 were calculated, in a supercell of 48 atoms whose images lie 10.7 Å apart. There, at one mean-value k-point, away from Γ, VASP relaxed 15 defect structures with PBEsol, and then, with r²SCAN, the best at each charge that the defect held. A relaxation stops, often at its first step in the second functional, once it is predicted to gain under 4 meV more in the first or 8 meV in the second, and that gain is counted. One that runs out of steps may have up to 50 meV left. The size correction (after Kumagai and Oba) uses a static permittivity of 10.6 to 10.9 by axis.", "An electron that might trap itself beside it wasn't sought. Only the nearest neighbours are listed, so longer bonds may be left out.", "The remaining notes are on the crystal's structure and ground state.", "The gap in r²SCAN is typically 20 to 30% too narrow, by our tests."], "values": {"host_band_gap_eV": 1.84, "stable_charges": [0], "transition_levels": [], "formation_energy_with_fermi_level_at_valence_band_top_eV": {"0": 0.01}, "formation_energy_with_fermi_level_in_mid_gap_eV": 0.01, "growth_for_these_energies": {"favours_the_defect": "most", "chemical_potentials_from_elements_at_0_K_eV": {"As": -0.04, "P": -0.26}, "in_equilibrium_with": ["solid MgSiAs₂ from the Materials Project", "solid MgSiP₂ from the Materials Project"]}}, "structure": {"cell": {"a": 12.021, "b": 5.885, "c": 5.848, "beta": 118.53}, "sites": [["Mg", "4c", 0.1212, 0, 0.8647], ["Si", "4c", 0.123, 0.4879, 0.3784], ["As", "2a", 0, 0.7034, 0], ["As", "4c", 0.2501, 0.7409, 0.7149], ["P", "2b", 0, 0.2853, 0.5]], "relaxed_in": "r²SCAN", "starting_structure": "a calculated one from the Open Quantum Materials Database"}, "ground_state": {"method": "r²SCAN", "program": "our DFT code", "energy_above_hull_meV_per_atom": 2, "magnetic_order": "none"}, "notes_on_the_results": {"notes": ["Aligned by the mean electrostatic potential, HSE06's valence-band top lies 0.24 eV below r²SCAN's, and its conduction-band bottom 0.07 eV above r²SCAN's, whose gap is 1.52 eV with the supercell's settings. Unless it is said below, a deep level stays put while those edges move, so its depth changes by that edge's shift.", "The defect is neutral at every Fermi level, with no level in the gap.", "At a charge of 0, it has 2 Si at 2.35 Å and 2 Mg at 2.60 Å, where P had 2 Si at 2.26 Å and 2 Mg at 2.55 Å.", "These energies put the crystal 2 meV per atom above its competing phases of other formulas, which is within the functional's error, so it is taken as level with them, which narrows the chemical potentials' range or fixes them."], "on_the_method": {"known_error": "This sort of defect wasn't checked systematically, but donors' levels deeper than 0.1 eV were 0.4 eV from measured ones on average, and anion vacancies' 0.6 eV; formation energies were 0.5 eV off for Schottky and Frenkel pairs, nearly all in halides, and a like calculation of neutral oxygen vacancies was 0.8 eV off."}}, "run_times": {"this_property": ["Our DFT code, r²SCAN single point (8 atoms, 60 k-points): 12 s on 4 vCPUs (Intel Xeon Platinum 8259CL).", "Our DFT code, HSE06 single point with band energies (8 atoms, 60 k-points, bands at 4 k-points): 65 s on 16 vCPUs (AMD EPYC).", "Our DFT code, r²SCAN single point with band energies (8 atoms, 5×5×5 k-mesh, bands at 4 k-points): 11 s on 4 vCPUs (AMD EPYC).", "Our DFT code, r²SCAN DFPT Γ-point phonons, permittivity and Born charges with their ground state (8 atoms, 75 k-points, further k-points of its own for the field's response): 75 s on 4 vCPUs (Intel Xeon 6975P-C).", "pydefect, finite-size charge corrections, 12 runs: 2 s each on 4 vCPUs (AMD EPYC), summing to 24 s.", "Its runs, timed or not, include those on the perfect crystal, and any on an element, but not those behind its hull of competing phases."]}}